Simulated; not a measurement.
{"reaction": "[NbEt5]2 → 2 NbEt5", "what": "Splitting the dimer of pentaethylniobium, in the gas", "ligands": {"Et": "ethyl"}, "about": "Each species is calculated as one uncharged molecule in vacuum, in its lowest form found, whatever its form in a real solid, liquid or vapour. Molecules are chosen to fill series, and some have never been made.", "series": ["Splitting the dimer of MEt5, in the gas", "Splitting the dimer of NbZ5, in the gas"], "method": {"program": "The DFT code, in Gaussian basis sets, with all electrons and scalar relativity (X2C).", "structures": "Shapes, conformers and spins were searched with the learned potential OrbMol-v2. The lowest few of each spin were then relaxed in PBE0-D3(BJ), which also gave the harmonic vibrations. That used x2c-TZVPPall on C and H, and the energies' basis on other atoms.", "energies": "Single points on those structures, each with a search for lower electronic states, in x2c-TZVPPall (quadruple zeta from K on) with added diffuse functions, and with no counterpoise correction. Open shells are unrestricted, and so is a singlet where that lowers it. Each species has the spin that is lowest in ωB97M-V, which is the main method. ωB97M(2) is a double hybrid.", "thermal_terms": "An ideal gas at 1 bar, of rigid rotors with PBE0-D3(BJ)'s unscaled harmonic vibrations. The entropy of modes under about 100 cm⁻¹ is damped by Grimme's formula. Only one conformer counts, so entropies and free energies of floppy molecules are rough. All the methods share these terms, and the spin–orbit shift.", "charges_and_bond_orders": "Intrinsic charges and spin populations come from the DFT code's own form of intrinsic atomic orbitals, and bond orders are Wiberg–Mayer indices in similar orbitals.", "spin_orbit_coupling": "Its shift is that of self-consistent two-component PBE0, in a triple-zeta basis with spin–orbit core potentials on heavy atoms. A light degenerate radical has its first-order lowering instead, and a free F, Cl or Br atom has its hydride's shift plus that lowering (an atom's from the DFT code's built-in PBE atom)."}, "check_against_measurements": "This reaction counts as unchecked, as the check had too few cases like it. On 20 measured enthalpies of splitting dimers (halides of Li, Na, K, Al, Ga, In, Sn and Fe, and Al2Me6), ωB97M-V is off by a mean of 5 kJ/mol (3.1%), and passes the marks that were set beforehand.", "check_of_the_search": "Of 139 random reactions that were searched again, with 2.5 times the effort and other random starts, 0 of 263 species and 2 of 32 saddles came out over 4 kJ/mol lower. The largest fall in a barrier was 41 kJ/mol (13%). The reaction enthalpies moved by a mean of 0.1 kJ/mol (0.04%). That leaves out 1 whose repeat hadn't ended.", "products_less_reactants": {"enthalpy_at_298_K_kJ_per_mol": {"ωB97M-V": 25.6, "PBE0-D3(BJ)": 25.7, "r²SCAN-D4": 20.2, "ωB97M(2)": 22.8}, "agreement": "The 4 values agree on its sign. They span 6 kJ/mol, or 22% of ωB97M-V's.", "its_parts_kJ_per_mol": {"ωB97M-V electronic energy": 32.2, "spin–orbit shift": 0.0, "PBE0-D3(BJ) zero-point energy": -3.2, "heating to 298 K": -3.5}, "PBE0-D3(BJ)_entropy_at_298_K_J_per_mol_K": 186, "ωB97M-V_Gibbs_energy_at_1_bar_kJ_per_mol": {"298 K": -30, "500 K": -73, "700 K": -116}, "D3(BJ)_dispersion's_part_of_PBE0's_value_kJ_per_mol": 34.6}, "ceilings_on_the_rate": {"method": "A rough ceiling, as no path was searched: the equilibrium constant, times the rate at which the two products would rejoin if every collision of hard spheres 5 Å across did so, and at most kT/h. A barrier to rejoining, a change of spin or the need to line up makes the real rate lower, perhaps by powers of ten. It's the forward rate alone, in the high-pressure limit, so a small molecule at a reactor's pressure can be far slower, and a surface far faster. The rates aren't checked against measurements, and an error of 10 kJ/mol changes one 8-fold at 300 °C. The methods share their entropies, whose error can be tenfold too, and isn't in the spread.", "200 °C": "In every method it's at the cap that kT/h sets, 10^13.0 per s, so the energies don't limit it.", "300 °C": "In every method it's at the cap that kT/h sets, 10^13.1 per s, so the energies don't limit it.", "400 °C": "In every method it's at the cap that kT/h sets, 10^13.1 per s, so the energies don't limit it."}, "species": [{"species": "[NbEt5]2", "name": "pentaethylniobium dimer", "formula": "C20H50Nb2", "spin": "singlet", "starts_relaxed": {"by the learned potential": 128, "by DFT, until clearly higher": 3}, "in_PBE0-D3(BJ)": {"bonds_to_the_centre": [{"ligand": "Et", "count": 7, "distances_Å": {"Nb–C": 2.176}, "bond_order": 0.83, "relaxed_force_constant_N_per_m": 163, "ligand's_intrinsic_charge_e": -0.29}, {"ligand": "Et", "count": 2, "distances_Å": {"Nb–C": 2.163}, "bond_order": 0.84, "relaxed_force_constant_N_per_m": 190, "ligand's_intrinsic_charge_e": -0.19}, {"ligand": "Et", "count": 1, "distances_Å": {"Nb–C": 2.21}, "bond_order": 0.82, "relaxed_force_constant_N_per_m": 165, "ligand's_intrinsic_charge_e": -0.3}], "angles_degrees": {"C–Nb–C": [80, 81, 83, 84, 102, 109, 111, 124, 134, 139]}, "distance_between_the_centres_Å": 5.81, "bond_order_between_the_centres": 0.0, "centre's_charge_e": {"intrinsic": 1.3, "Bader": 2.05}, "dipole_moment_D": 0.22, "highest_filled_level_eV": -6.62, "orbital_gap_eV": 5.12, "zero_point_energy_kJ_per_mol": 1692.6, "entropy_at_298_K_J_per_mol_K": 927, "strongest_harmonic_infrared_bands_[cm⁻¹,km/mol]": [[3022, 226], [3026, 72], [3075, 101], [3082, 142], [3105, 107]], "atoms_Å": "Nb 0.000 0.000 0.000; C 2.430 -0.361 -2.175; C 1.016 0.122 -1.920; H 2.543 -1.419 -1.931; H 3.154 0.184 -1.567; H 2.733 -0.238 -3.221; H 0.300 -0.478 -2.509; H 0.891 1.154 -2.273; C 2.296 2.329 0.226; C 0.823 1.989 0.288; H 2.876 1.727 0.932; H 2.706 2.144 -0.768; H 2.494 3.379 0.466; H 0.273 2.507 -0.516; H 0.383 2.351 1.225; C -0.591 0.429 2.643; C 0.679 -0.175 2.070; H -1.321 0.720 1.851; H -1.143 -0.265 3.278; H -0.418 1.352 3.198; H 1.572 0.408 2.284; H 0.842 -1.196 2.408; C -2.369 1.465 -1.321; C -2.100 0.162 -0.571; H -1.645 1.634 -2.124; H -3.359 1.471 -1.788; H -2.320 2.330 -0.656; H -2.219 -0.691 -1.257; H -2.843 0.009 0.216; C -0.540 -2.493 0.631; C 0.686 -2.047 -0.132; H -0.315 -2.964 1.586; H -1.216 -1.639 0.911; H -1.195 -3.137 0.042; H 0.698 -2.422 -1.155; H 1.630 -2.277 0.356; Nb -1.052 -2.898 -4.925; C -3.409 -2.862 -2.703; C -1.940 -3.136 -2.955; H -3.678 -1.841 -2.980; H -4.042 -3.532 -3.291; H -3.690 -2.998 -1.653; H -1.314 -2.445 -2.368; H -1.669 -4.144 -2.614; C -1.107 -5.967 -4.668; C -2.023 -4.864 -5.197; H -0.876 -5.850 -3.606; H -0.152 -5.996 -5.202; H -1.559 -6.958 -4.783; H -2.237 -5.061 -6.250; H -2.985 -4.881 -4.678; C -0.622 -3.416 -7.469; C -1.808 -2.638 -6.952; H -0.885 -4.360 -7.946; H 0.081 -3.729 -6.645; H 0.019 -2.838 -8.134; H -2.771 -3.106 -7.137; H -1.825 -1.610 -7.305; C 2.256 -2.924 -5.290; C 1.043 -3.090 -4.396; H 2.258 -1.952 -5.791; H 2.287 -3.687 -6.071; H 3.196 -2.994 -4.734; H 1.060 -4.072 -3.899; H 1.081 -2.352 -3.578; C -0.534 -0.364 -5.434; C -1.750 -0.862 -4.684; H -0.773 0.173 -6.351; H 0.134 -1.199 -5.785; H 0.132 0.238 -4.815; H -1.764 -0.536 -3.646; H -2.697 -0.619 -5.159"}}, {"species": "NbEt5", "name": "pentaethylniobium", "formula": "C10H25Nb", "spin": "singlet", "starts_relaxed": {"by the learned potential": 40, "by DFT, until clearly higher": 2}, "in_PBE0-D3(BJ)": {"bonds_to_the_centre": [{"ligand": "Et", "count": 3, "distances_Å": {"Nb–C": 2.171}, "bond_order": 0.85, "relaxed_force_constant_N_per_m": 163, "ligand's_intrinsic_charge_e": -0.27}, {"ligand": "Et", "count": 2, "distances_Å": {"Nb–C": 2.191}, "bond_order": 0.82, "relaxed_force_constant_N_per_m": 165, "ligand's_intrinsic_charge_e": -0.3}], "angles_degrees": {"C–Nb–C": [80, 82, 83, 99, 110, 113, 125, 135, 136]}, "centre's_charge_e": {"intrinsic": 1.3, "Bader": 2.04}, "dipole_moment_D": 1.94, "highest_filled_level_eV": -6.6, "orbital_gap_eV": 5.14, "zero_point_energy_kJ_per_mol": 844.7, "entropy_at_298_K_J_per_mol_K": 557, "strongest_harmonic_infrared_bands_[cm⁻¹,km/mol]": [[417, 43], [556, 63], [3024, 164], [3080, 138], [3113, 68]], "atoms_Å": "Nb 0.000 0.000 0.000; C 2.959 -0.109 1.257; C 1.489 0.072 1.578; H 3.318 0.674 0.583; H 3.590 -0.073 2.151; H 3.148 -1.064 0.763; H 1.331 1.002 2.137; H 1.134 -0.734 2.239; C 0.901 -2.953 0.950; C 0.757 -2.039 -0.259; H 1.032 -3.999 0.654; H 1.762 -2.685 1.564; H 0.020 -2.919 1.599; H 1.661 -2.052 -0.876; H -0.040 -2.438 -0.906; C -0.185 2.566 0.724; C 0.785 2.023 -0.298; H -0.898 3.280 0.310; H -0.839 1.762 1.161; H 0.296 3.005 1.598; H 1.830 2.148 -0.027; H 0.621 2.432 -1.292; C -3.125 0.456 1.087; C -1.954 -0.472 0.828; H -3.424 0.992 0.182; H -2.879 1.211 1.838; H -4.011 -0.076 1.449; H -1.663 -0.993 1.755; H -2.255 -1.276 0.135; C -1.207 0.811 -2.190; C 0.048 -0.032 -2.169; H -1.079 1.781 -2.668; H -1.575 1.074 -1.158; H -2.064 0.298 -2.628; H -0.101 -1.023 -2.592; H 0.910 0.443 -2.630"}}], "notes_on_the_results": {"remarks": ["The lowest dimer found is a loose pair, with no bonded bridge."]}, "run_times": ["search over shapes, conformers and spins, with the learned potential OrbMol-v2, 2 runs (36 to 72 atoms): 503 to 2,466 s each on 4 vCPUs (AMD EPYC, Intel Xeon).", "PBE0-D3(BJ) relaxations and vibrations, in the DFT code (72 atoms): 153 s on one H200.", "single points in four functionals, with PBE0's charges and bond orders, in the DFT code (72 atoms): 53 s on one H200.", "PBE0-D3(BJ) relaxations and vibrations, in the DFT code (36 atoms): 577 s on 16 vCPUs (Intel Xeon).", "single points in four functionals, with PBE0's charges and bond orders, in the DFT code (36 atoms): 280 s on 16 vCPUs (AMD EPYC).", "PBE0 single points without and with spin–orbit coupling, in the DFT code (72 atoms): 71 s on 32 vCPUs (AMD EPYC).", "PBE0 single points without and with spin–orbit coupling, in the DFT code (36 atoms): 41 s on 16 vCPUs (AMD EPYC)."]}